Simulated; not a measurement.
{"formula": "SrMnPF", "space_group": "P4/nmm", "property": "magnetocrystalline anisotropy and orbital moments", "method": {"name": "r²SCAN with spin–orbit coupling, in the projected form, by second variation", "program": "dft", "known_error": "On insulators with first-row d³ or high-spin d⁵ ions in our tests, it missed the measured anisotropy by up to 0.35 meV per magnetic atom. On eight of those in the DFT code, second variation missed by up to 0.13 meV, which was half of that crystal's measured value, and gave the wrong sign for one with a tiny anisotropy. r²SCAN has no unique form for spins that can tilt. On 60 random magnets with small cells, in the DFT code but with older PAW data and coarser k-meshes, the spin–orbit part in its multicollinear form, which we trust less, differed from the projected form's by a median of 21%, and had the other sign for 6. In the projected form, second variation came within 10% of self-consistent runs for 56 of the 58 of those that had both."}, "notes": ["In the calculated order, spins are opposed in all of the Mn–Mn pairs at 2.86 Å and in none at 4.04 Å. The real crystal's pattern can be another.", "The anisotropy is for 0 K, and includes the dipolar energy. We haven't tested the orbital moments against measurements.", "The remaining notes are on the crystal's structure and ground state.", "r²SCAN can choose the wrong magnetic order, or give one to a crystal that really has none."], "caution": "Some of these results are doubtful; see the notes after them.", "values": {"anisotropy_constant_MJ_per_m3": 0.28, "anisotropy_energy_meV_per_magnetic_atom": 0.13, "easy_axis": "c", "direction_is_clear_of_the_known_error": false, "orbital_moments_μB": {"spins along c": {"Mn": 0.007}, "spins along a": {"Mn": 0.007}}}, "structure": {"origin_choice": 2, "cell": {"a": 4.038, "c": 8.968}, "sites": [["Sr", "2c", 0.25, 0.25, 0.3419], ["Mn", "2a", 0.75, 0.25, 0], ["P", "2c", 0.25, 0.25, 0.8455], ["F", "2b", 0.75, 0.25, 0.5]], "relaxed_in": "r²SCAN", "starting_structure": "a calculated one from the Materials Project"}, "ground_state": {"method": "r²SCAN", "program": "dft", "energy_above_hull_meV_per_atom": 0, "magnetic_order": "antiferromagnetic"}, "notes_on_the_results": {"notes": ["Spin–orbit coupling is added to the collinear state by second variation. In r²SCAN the spin moments within atomic spheres are Mn ±3.74 μB. Without spin–orbit coupling, and on a rough k-mesh, the gap is about 1.0 eV.", "The easy axis comes out as c. Spins at right angles to it, along a, cost 0.130 meV per magnetic atom more, so K = 0.285 MJ/m³, to within about 0.030 from the k-points and their smearing. In our tests on insulators semilocal functionals have missed by as much as this K, so which direction is easiest is in some doubt.", "In meV per magnetic atom, the energy along a less that along c is made of +0.060 from spin–orbit coupling in second variation and +0.070 from the dipolar fields between the atoms (without a sample's shape). Half the change in each element's spin–orbit energy is Sr +0.003, Mn +0.051, P +0.006, F +0.000. That splits what two elements cause together equally between them, and would add up to the first part if second order were exact.", "Orbital moments are means over a site's atoms, projected on orthogonalised (Löwdin) atomic orbitals, in second variation, and positive where parallel to the atom's spin.", "The dipolar part is summed over the spin density of the run without spin–orbit coupling. It leaves out each atom's field on itself, taking an atom to be all the points that lie nearest to it. With touching spheres as the atoms, it would be +0.073 meV per magnetic atom, in place of +0.070.", "In its projected form, r²SCAN sees the spin density only along the direction that is being tested, so a tilt of the spins away from that direction has no exchange field.", "The finest k-mesh has 1,176 points, with a smearing of 0.05 eV. The directions are compared by their free energies at that smearing. The PAW data and the cutoff, of 627 eV, are the defaults of the DFT code.", "The remaining notes are on the crystal's structure and ground state.", "Without a U, the gap in r²SCAN of a compound with moments on an open d shell can be several times too narrow."]}, "run_times": {"this_property": ["r²SCAN single point (8 atoms, 147 k-points, spin-polarised): 44 s on 4 vCPUs (Intel Xeon).", "NumPy and SciPy, dipolar sum over the spin density: 12 s on 4 vCPUs (Intel Xeon).", "r²SCAN single point with force-theorem magnetic anisotropy, continued from the converged state (8 atoms, 147 k-points, 1,176-point k-mesh for the non-self-consistent bands, spin-polarised): 5.1 min on 4 vCPUs (Intel Xeon).", "Together these used 24 vCPU-minutes."]}}